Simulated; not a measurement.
{"formula": "Y3Pd2PtIn3", "space_group": "P-62m", "property": "relaxed structure and formation energy", "method": {"name": "r²SCAN", "program": "dft", "known_error": "On alloys and other crystals with few anions or none in our tests, it missed measured formation enthalpies by 0.05 eV per atom and volumes by 1.5% on average. Its competing phases and elements may have used any of our builds. Put on one zero, their energies agreed within 0.13 meV per atom in nine of ten, but about one magnetic run in fifty ended in another state."}, "notes": ["A learned potential took the relaxation's first steps, and DFT finished it. No distortion of lower symmetry was looked for, except any that an order of spins or orbitals brings, so the crystal may be unstable against one.", "The values with spin–orbit coupling rest on a further run, with no atom moved. All the others leave it out.", "The hull is built from a list of measured and predicted phases of these elements, in the same method. Most of those were relaxed by a learned potential and then loosely by DFT, which in a few left the potential's cell as it was.", "In our tests the cohesive energies of 22 transition metals missed by 0.4 eV per atom on average, and a compound carries its elements' errors in proportion.", "The states at the Fermi level are averaged over about 0.1 eV.", "The formation energy is relative to hcp Y (ferromagnetic in r²SCAN, unlike the real metal; the moments lower that metal by about 40 meV per Y atom), fcc Pd (ferromagnetic in r²SCAN, unlike the real metal; the moments lower that metal by about 10 meV per Pd atom), fcc Pt and tetragonal In.", "Our list of phases has no other structure of this formula, so none was compared."], "values": {"formation_energy_eV_per_atom": -0.955, "energy_above_hull_meV_per_atom": 32, "cohesive_energy_eV_per_atom": 4.67, "band_gap_eV": 0.0, "states_at_fermi_level_per_eV_per_atom": 0.9, "unenhanced_sommerfeld_coefficient_mJ_per_K2_per_mol_of_atoms": 2.11, "density_g_per_cm3": 8.62, "volume_Å3_per_atom": 21.8, "magnetic_order": "none", "formation_energy_with_spin_orbit_eV_per_atom": -0.951, "band_gap_with_spin_orbit_eV": 0.0, "states_at_fermi_level_with_spin_orbit_per_eV_per_atom": 0.86, "dimensions_of_bonding": 3, "is_polar": false, "nearest_neighbours_Å": {"Pt–In": 2.78, "Pd–In": 2.87, "Y–Pd": 3.03}, "neighbours": {"Y": "4 Pd at 3.03 Å, 1 Pt at 3.09 Å and 6 In (2 at 3.21 and 4 at 3.33 Å)", "Pd": "3 In at 2.87 Å and 6 Y at 3.03 Å", "Pt": "6 In at 2.78 Å and 3 Y at 3.09 Å", "In": "2 Pt at 2.78 Å, 2 Pd at 2.87 Å and 6 Y (2 at 3.21 and 4 at 3.33 Å)"}, "shortest_distances_of_other_pairs_Å": {"In–In": 3.46, "Y–Y": 3.86, "Pd–Pd": 3.86, "Pt–Pt": 3.86}, "lowest_mixture_of_other_formulas": [{"formula": "YPdIn", "space_group": "P-62m", "share_of_atoms": 0.5, "formation_energy_eV_per_atom": -0.903, "structure_is_from": "the Materials Project"}, {"formula": "Y3PdPt2In3", "space_group": "P-62m", "share_of_atoms": 0.5, "formation_energy_eV_per_atom": -1.072, "structure_is_from": "OQMD"}], "energy_above_that_mixture_meV_per_atom": 32}, "structure": {"cell": {"a": 7.661, "c": 3.861}, "sites": [["Y", "3f", 0.4037, 0, 0], ["Pd", "2d", "1/3", "2/3", 0.5], ["Pt", "1a", 0, 0, 0], ["In", "3g", 0.7391, 0, 0.5]], "relaxed_in": "r²SCAN", "before_relaxation": {"source": "a calculated one from the Open Quantum Materials Database", "space_group": "P-62m", "cell": {"a": 7.69, "c": 3.885}, "sites": [["Y", "3f", 0.4057, 0, 0], ["Pd", "2d", "1/3", "2/3", 0.5], ["Pt", "1a", 0, 0, 0], ["In", "3g", 0.7393, 0, 0.5]]}}, "notes_on_the_results": {"notes": ["No lower state came from starting with parallel or opposed spins."]}, "run_times": {"relaxation_and_ground_state": ["The learned potential PET-MAD, first guess at the structure, which DFT may not use (9 atoms): 16 s on 4 vCPUs (AMD EPYC).", "r²SCAN single point, 10 runs (9 atoms): from 10 s (225 k-points, light settings) to 31 s (225 k-points, spin-polarised, light settings) on 4 vCPUs (AMD EPYC), summing to 2.9 min.", "r²SCAN single point, 4 runs (18 atoms, spin-polarised, light settings): from 14 s (5×5×5 k-mesh) to 55 s (180 k-points) on 16 vCPUs (AMD EPYC), summing to 2.0 min.", "r²SCAN relaxation (9 atoms, 250 k-points, 5 steps): 26 s on 4 vCPUs (AMD EPYC).", "r²SCAN relaxation (9 atoms, 637 k-points, 7 steps): 27 s on 16 vCPUs (AMD EPYC).", "r²SCAN single point with band energies (9 atoms, 250 k-points, bands at 128 k-points): 16 s on 16 vCPUs (AMD EPYC).", "r²SCAN single point with density of states (9 atoms, 128 k-points, 1,024-point k-mesh for the density of states): 22 s on 4 vCPUs (AMD EPYC).", "r²SCAN+SOC single point with density of states (9 atoms, 128 k-points, 1,024-point k-mesh for the density of states): 24 s on 16 vCPUs (AMD EPYC).", "Together these used 66 vCPU-minutes."]}}